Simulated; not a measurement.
{"formula": "Sc4SiTe2Se", "space_group": "P2/m", "property": "relaxed structure and formation energy", "method": {"name": "r²SCAN", "program": "dft", "known_error": "On compounds other than oxides and halides in our tests, it missed measured formation enthalpies by 0.06 eV per atom and volumes by 1.6% on average. Its competing phases and elements may have used any of our builds. Put on one zero, their energies agreed within 0.13 meV per atom in nine of ten, but about one magnetic run in fifty ended in another state."}, "notes": ["A learned potential took the relaxation's first steps, and DFT finished it. No distortion of lower symmetry was looked for, except any that an order of spins or orbitals brings, so the crystal may be unstable against one.", "The values with spin–orbit coupling rest on a further run, with no atom moved. All the others leave it out.", "The hull is built from a list of measured and predicted phases of these elements, in the same method. Most of those were relaxed by a learned potential and then loosely by DFT, which in a few left the potential's cell as it was.", "In our tests the cohesive energies of 22 transition metals missed by 0.4 eV per atom on average, and a compound carries its elements' errors in proportion.", "The states at the Fermi level are averaged over about 0.1 eV.", "A label such as Sc1 counts that element's sites, in the structure's order.", "Our list of phases has no other structure of this formula, so none was compared."], "values": {"formation_energy_eV_per_atom": -1.366, "energy_above_hull_meV_per_atom": 5, "cohesive_energy_eV_per_atom": 4.85, "band_gap_eV": 0.0, "states_at_fermi_level_per_eV_per_atom": 0.47, "unenhanced_sommerfeld_coefficient_mJ_per_K2_per_mol_of_atoms": 1.1, "density_g_per_cm3": 4.9, "volume_Å3_per_atom": 22.97, "magnetic_order": "none", "formation_energy_with_spin_orbit_eV_per_atom": -1.361, "band_gap_with_spin_orbit_eV": 0.0, "states_at_fermi_level_with_spin_orbit_per_eV_per_atom": 0.47, "dimensions_of_bonding": 3, "is_polar": false, "nearest_neighbours_Å": {"Sc–Si": 2.64, "Sc–Se": 2.75, "Sc–Te": 2.93}, "neighbours": {"Sc1": "1 Si at 2.64 Å, 2 Se at 2.75 Å, 3 Te (2 at 2.95 and 1 at 3.05 Å) and 2 Sc at 3.67 Å", "Sc2": "2 Si at 2.68 Å, 1 Se at 2.77 Å, 3 Te (1 at 2.93 and 2 at 3.02 Å) and 3 Sc (1 at 3.59 and 2 at 3.67 Å)", "Si": "6 Sc (2 at 2.64 and 4 at 2.68 Å) [octahedron, angles 84 to 96°]", "Te1": "6 Sc (2 at 2.93 and 4 at 2.95 Å)", "Te2": "6 Sc (4 at 3.02 and 2 at 3.05 Å)", "Se": "6 Sc (4 at 2.75 and 2 at 2.77 Å)"}, "shortest_distances_of_other_pairs_Å": {"Si–Si": 3.98}, "lowest_mixture_of_other_formulas": [{"formula": "Sc5Te6", "space_group": "P-3m1", "share_of_atoms": 0.458, "formation_energy_eV_per_atom": -1.433, "structure_is_by_analogy": true}, {"formula": "Sc3SiSe2", "space_group": "C2/c", "share_of_atoms": 0.375, "formation_energy_eV_per_atom": -1.545, "structure_is_from": "Alexandria"}, {"formula": "Sc5Si3", "space_group": "P6_3/mcm", "share_of_atoms": 0.167, "formation_energy_eV_per_atom": -0.81, "structure_is_from": "the Materials Project"}], "energy_above_that_mixture_meV_per_atom": 5}, "structure": {"cell": {"a": 6.919, "b": 3.982, "c": 7.053, "beta": 108.96}, "sites": [["Sc", "2m", 0.2485, 0, 0.7843], ["Sc", "2n", 0.2281, 0.5, 0.2146], ["Si", "1a", 0, 0, 0], ["Te", "1f", 0, 0.5, 0.5], ["Te", "1g", 0.5, 0, 0.5], ["Se", "1e", 0.5, 0.5, 0]], "relaxed_in": "r²SCAN", "before_relaxation": {"source": "a calculated one from the Alexandria database", "space_group": "P2/m", "cell": {"a": 6.909, "b": 3.982, "c": 7.075, "beta": 109.01}, "sites": [["Sc", "2m", 0.2496, 0, 0.7849], ["Sc", "2n", 0.2286, 0.5, 0.2142], ["Si", "1a", 0, 0, 0], ["Te", "1f", 0, 0.5, 0.5], ["Te", "1g", 0.5, 0, 0.5], ["Se", "1e", 0.5, 0.5, 0]]}}, "notes_on_the_results": {"notes": ["Through its 3 Te and 2 Se, Sc1 shares edges with 8 Sc, and corners with 9 Sc (Sc–Se/Te–Sc 82 to 180°). Through its 3 Te and 1 Se, Sc2 shares edges with 5 Sc, and corners with 10 Sc (Sc–Se/Te–Sc 82 to 180°). That count leaves out Si.", "The formation energy is relative to hcp Sc (ferromagnetic in r²SCAN, unlike the real metal; the moments lower that metal by about 40 meV per Sc atom), diamond Si, trigonal Te and trigonal Se.", "No lower state came from starting with parallel or opposed spins."]}, "run_times": {"relaxation_and_ground_state": ["The learned potential PET-MAD, first guess at the structure, which DFT may not use (8 atoms): 12 s on 4 vCPUs (AMD EPYC).", "r²SCAN single point, 9 runs (8 atoms): from 11 s (168 k-points, light settings) to 25 s (168 k-points, spin-polarised, light settings) on 4 vCPUs (AMD EPYC), summing to 2.8 min.", "r²SCAN single point, 3 runs: from 10 s to 13 s (both of those: 16 atoms, 100 k-points, spin-polarised, light settings) on 16 vCPUs (AMD EPYC), summing to 35 s.", "r²SCAN relaxation (8 atoms, 224 k-points, 5 steps): 11 s on 16 vCPUs (AMD EPYC).", "r²SCAN single point with band energies (8 atoms, 240 k-points, bands at 354 k-points): 10 s on 16 vCPUs (AMD EPYC).", "r²SCAN single point with density of states (8 atoms, 96 k-points, 768-point k-mesh for the density of states): 11 s on 16 vCPUs (AMD EPYC).", "r²SCAN+SOC single point with density of states (8 atoms, 96 k-points, 768-point k-mesh for the density of states): 27 s on 16 vCPUs (AMD EPYC).", "Together these used 37 vCPU-minutes."]}}